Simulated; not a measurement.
{"formula": "Cr3GaC", "space_group": "Pm-3m", "property": "optical response and colour of a metal", "method": {"name": "r²SCAN", "program": "dft", "known_error": "In our tests on 21 metals, its reflectance near 633 nm missed the measured one by 4 percentage points in the median, but by 19 to 28 in copper, TiN and AuAl₂, and in an earlier test by 38 in VN."}, "notes": ["The spectrum is that of independent particles, without local fields or spin–orbit coupling. The free electrons' damping isn't calculated, but taken as 0.1 eV. The transitions between bands are smeared by 0.1 eV, and their lifetimes, which would smooth peaks and dips, are left out.", "A reflectance is a flat surface's at normal incidence, and the colour is that of its mirror reflection in daylight. They and ε are means over polarisations. The film is free-standing and has that mean ε, and the sunlight is AM1.5G. The sphere is far smaller than the wavelength, and a value for a range is a mean over photon energy. The dip is the lowest clear local minimum from 390 to 750 nm, and its place is only rough.", "These are the figures of the magnetic order that is given, and can change much with that order. The plasma energy and colour can be far off if the moments are false.", "The lowest plasmon is taken as the first energy at which ε₁ rises through zero with an ε₂ under 2, or under 5 if that zero is sharp. The strongest peak of energy loss can lie far higher. Over 8 eV ε₁ often grazes zero, so the plasmon can be many eV wide, and another zero could have counted. Its energy hasn't been tested against measurement.", "The remaining notes are on the crystal's structure and ground state.", "r²SCAN puts the magnetic metals Cr, Fe and Co too low in energy beside many of their compounds, so one that has been made can seem unstable, most of all where that element is among its competing phases.", "r²SCAN can give a metal moments that are too large, or that the real one lacks, and can choose the wrong order."], "values": {"unscreened_plasma_energy_of_free_electrons_eV": 3.04, "lowest_plasmon_eV": 16.47, "interband_onset_eV": null, "reflectance_percent": {"450 nm": 49, "550 nm": 51, "633 nm": 50, "650 nm": 51}, "permittivity_at_633_nm": {"ε1": 9.3, "ε2": 21}, "dip_in_reflectance": {"wavelength_nm": 500, "reflectance_percent": 46}, "interband_ε2": {"0.5 eV": 4.4, "0.75 eV": 13, "1 eV": 12, "1.25 eV": 12, "1.5 eV": 23, "2 eV": 21, "3 eV": 20, "5 eV": 14}, "colour_CIELAB": {"L*": 76, "a*": 1, "b*": 1, "C*": 2}, "sunlight_absorbed_by_an_opaque_piece_percent": 51, "daylight_through_a_10_nm_film_percent": 22, "absorption_of_a_small_sphere_in_water_um2_per_um3": {"400 to 700 nm": 11, "700 to 1350 nm": 3.1}, "mean_interband_ε2_from_800_to_2500_nm": 13}, "structure": {"cell": {"a": 3.952}, "sites": [["Cr", "3c", 0, 0.5, 0.5], ["Ga", "1a", 0, 0, 0], ["C", "1b", 0.5, 0.5, 0.5]], "relaxed_in": "r²SCAN", "starting_structure": "a calculated one from the Alexandria database"}, "ground_state": {"method": "r²SCAN", "program": "dft", "energy_above_hull_meV_per_atom": 81, "magnetic_order": "ferromagnetic"}, "notes_on_the_results": {"notes": ["The mean ε₁ first rises through zero at 0.53 eV, but with an ε₂ of 11 that is too damped to count as a plasmon. The lowest zero that is sharp, or has little loss, is the plasmon at 16.47 eV.", "Up to 8 eV, the mean ε₂ of the transitions between bands has local peaks of 15 at 0.8 eV, 27 at 1.7 eV and 14 at 5.1 eV. It is already over 1 at 0.3 eV, the lowest energy that is looked at, so no onset is given. A clear window, in which it stays under 1 just above the plasmon, is looked for only where the plasmon lies under 5 eV.", "Between 0.5 and 5 eV, a small sphere of it in water absorbs with its most prominent peak at 3.53 eV, where its cross-section for each volume is 35 μm² per μm³ and ε is −0.28 + 9.6i. The sphere's plasmon needs ε₁ near −3.5 and a small ε₂."]}, "run_times": {"this_property": ["r²SCAN single point with independent-particle optics (5 atoms, 2,048 k-points, 36 empty bands, spin-polarised): 2.9 min on 4 vCPUs (AMD EPYC)."]}}